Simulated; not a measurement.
{"formula": "CaIrO3", "space_group": "R-3", "property": "magnetic ground state among collinear orders", "method": {"name": "r²SCAN", "program": "The DFT code, and the DFT code for spin–orbit coupling, in r²SCAN's locally collinear form", "known_error": "On oxides and halides that come out as metals without a U in our tests, it told rightly whether a magnet has a net moment or is an antiferromagnet in 25 of 44, and gave moments to 32 of 38 that have no magnetic order. Its competing phases and elements may have used any of our builds. Put on one zero, their energies agreed within 0.13 meV per atom in nine of ten, but about one magnetic run in fifty ended in another state."}, "notes": ["The moments are spins alone, and a site's is that within a sphere whose radius is about 0.4 of its atom's shortest bond. That holds only a third to three quarters of a 4d or 5d ion's spin.", "The values with spin–orbit coupling rest on a further run, with no atom moved and the spins started along c. All the others leave it out.", "The ground state's two gaps alone don't show whether spin–orbit coupling has inverted the bands.", "Without a U, r²SCAN can turn an insulating oxide or halide with moments into a metal.", "The magnetic orders were compared without spin–orbit coupling, which is strong on Ir, and can change which is lowest.", "r²SCAN can give a metal moments that are too large, or that the real one lacks, and can choose the wrong order."], "caution": "Some of these results are doubtful; see the notes after them.", "values": {"magnetic_order": "antiferromagnetic", "kind_of_order_is_decided_in_this_method": false, "net_moment_μB_per_formula_unit": 0.0, "site_moments_μB": {"Ir": [0.45, -0.45], "O": [0.1, -0.1]}, "with_spin_orbit": {"sizes_of_spin_moments_μB": {"Ir": 0.38}}, "without_it_on_the_same_k_points": {"sizes_of_spin_moments_μB": {"Ir": 0.45}}, "list_of_orders": [{"order": "the ground state's order (spins opposed in none of the Ir–Ir pairs at 3.15 Å, all at 4.75 Å and all at 5.96 Å)", "energy_meV_per_magnetic_atom": -1.1}, {"order": "parallel spins", "energy_meV_per_magnetic_atom": 0}, {"order": "spins opposed in 1/3 of the Ir–Ir pairs at 3.15 Å, all at 4.75 Å and 2/3 at 5.96 Å", "energy_meV_per_magnetic_atom": 32}, {"order": "spins opposed in 1/3 of the Ir–Ir pairs at 3.15 Å, all at 4.75 Å and 1/3 at 5.96 Å", "energy_meV_per_magnetic_atom": 35}]}, "measured": ["Measured on CaIrO3 (Cmcm): saturation moment per atom 0.008 μB (polycrystal, 5 K, SQUID magnetometry)."], "structure": {"cell": {"a": 5.456, "c": 14.7}, "sites": [["Ca", "6c", 0, 0, 0.1366], ["Ir", "6c", 0, 0, 0.3386], ["O", "18f", 0.014, 0.384, 0.9271]], "relaxed_in": "r²SCAN", "starting_structure": "a calculated one from the Open Quantum Materials Database"}, "ground_state": {"method": "r²SCAN", "program": "The DFT code, and the DFT code for spin–orbit coupling, in r²SCAN's locally collinear form", "energy_above_hull_meV_per_atom": 110}, "notes_on_the_results": {"notes": ["By their coarse meshes of k-points, the list's energies can be several meV off.", "The crystal lies 110 meV per atom above another structure of this formula, a measured one (COD 9010357) in space group Cmcm.", "The magnetic order is undecided, since the lowest states are too close to rank with confidence. One of them has a net moment of 1.0 μB per formula unit, and the values are for another. Spins are parallel out to 3.15 Å, and opposed in all of the Ir–Ir pairs at 4.75 Å and in none at 5.46 Å. The spins form alternating (001) layers, 4.9 Å apart.", "This is the lowest state found from ten collinear starts. The list's distances and energies, per Ir, are from rougher runs with fewer k-points, on the structure relaxed from parallel spins. With the full k-points, and relaxed only where that promised a gain, this state lies 0.9 meV per Ir below parallel spins. Relaxing this order promised next to no gain, so its structure is the one to which the parallel start relaxed. The list leaves out further states, from +35 up.", "The Ir ions lie on a symmetry axis and, by a rough count from the net moment, may have their d level partly filled, and no run started from a Jahn–Teller distortion that alternates from ion to ion. So r²SCAN could have missed a gap that needs such a distortion, or an order of the orbitals or charges.", "The run with the coupling has a gap of 0.15 eV, and the ground state has none without it, where one under 0.05 eV counts as none.", "With spin–orbit coupling, Ir's spin density can point many ways within each atom, and r²SCAN has no unique form for that. The run with it takes the locally collinear form, which follows the spin's direction at each point. The gap and Ir's spin can depend strongly on that choice, and on the code. The projected form, which is the DFT code's default and takes only the spin along one axis, tends to give narrower gaps, and the multicollinear form wider ones. None is known to be the most accurate.", "The integral of the spin density's size, whatever its direction, is 0.97 μB per formula unit with the coupling and 1.00 without it."]}}